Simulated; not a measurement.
{"formula": "GaAs", "space_group": "P6_3mc", "property": "point defect", "of": {"defect": "As on Ga's site"}, "method": {"name": "r²SCAN supercell at one k-point, searched from several starting structures in PBEsol, corrected for its size, and set against HSE06's band edges", "program": "VASP 6.6.1, with our DFT code for the band edges and the permittivity, and pydefect 0.10.1 for the correction", "known_error": "This sort of defect wasn't checked systematically, but donors' levels deeper than 0.1 eV were 0.4 eV from measured ones on average, and anion vacancies' 0.6 eV; formation energies were 0.5 eV off for Schottky and Frenkel pairs, nearly all in halides, and a like calculation of neutral oxygen vacancies was 0.8 eV off."}, "notes": ["Charges from +2 to 0 were calculated, in a supercell of 48 atoms whose images lie 10.4 Å apart. There, at one mean-value k-point, away from Γ, VASP relaxed ten defect structures with PBEsol, and then, with r²SCAN, the best at each charge that the defect held. A relaxation stops, often at its first step in the second functional, once it is predicted to gain under 4 meV more in the first or 8 meV in the second, and that gain is counted. One that runs out of steps may have up to 50 meV left. The size correction (after Kumagai and Oba) uses a static permittivity of 12.7 to 13.4 by axis.", "Only the nearest neighbours are listed, so longer bonds may be left out."], "caution": "Some of these results are doubtful; see the notes after them.", "values": {"host_band_gap_eV": 1.34, "stable_charges": [2, 1, 0], "further_charges_may_be_stable": true, "transition_levels": [{"charges": "+2/+1", "above_valence_band_eV": 0.19, "below_conduction_band_eV": 1.15}, {"charges": "+1/0", "above_valence_band_eV": 0.6, "below_conduction_band_eV": 0.75}], "formation_energy_with_fermi_level_at_valence_band_top_eV": {"+2": 0.77, "+1": 0.96, "0": 1.56}, "formation_energy_with_fermi_level_in_mid_gap_eV": 1.56, "growth_for_these_energies": {"favours_the_defect": "most", "chemical_potentials_from_elements_at_0_K_eV": {"As": 0.0, "Ga": -0.89}, "in_equilibrium_with": ["elemental As"]}, "opposite_growth": {"chemical_potentials_from_elements_at_0_K_eV": {"As": -0.89, "Ga": 0.0}, "in_equilibrium_with": ["elemental Ga"], "adds_to_formation_energy_eV": 1.77}, "unpaired_electrons": {"+2": 0, "+1": 1, "0": 0}, "capture_of_a_carrier": {"charge_before": 1, "captures": "electron", "zero_phonon_line_eV": 0.75, "relaxation_energy_eV": 0.14, "mean_phonon_energy_meV": 25, "huang_rhys_factor": 5.8, "classical_barrier_to_nonradiative_capture_eV": 0.63, "emission_peak_if_radiative_eV": 0.6, "emission_width_at_300_K_eV": 0.21}}, "structure": {"cell": {"a": 3.994, "c": 6.587}, "sites": [["Ga", "2b", "1/3", "2/3", 0], ["As", "2b", "1/3", "2/3", 0.3739]], "relaxed_in": "r²SCAN", "starting_structure": "a calculated one from the Open Quantum Materials Database"}, "ground_state": {"method": "r²SCAN", "program": "our DFT code", "energy_above_hull_meV_per_atom": 11, "magnetic_order": "none"}, "notes_on_the_results": {"notes": ["Aligned by the mean electrostatic potential, HSE06's valence-band top lies 0.15 eV below r²SCAN's, and its conduction-band bottom 0.25 eV above r²SCAN's, whose gap is 0.94 eV with the supercell's settings. Unless it is said below, a deep level stays put while those edges move, so its depth changes by that edge's shift.", "At a charge of +2, it has 4 As at 2.46 to 2.49 Å, where Ga had 4 As at 2.45 Å. At a charge of +1, with one unpaired electron and 78% of the atoms' spin on five As, it has 4 As at 2.52 to 2.56 Å, where Ga had 4 As at 2.45 Å. At a charge of 0, it has 4 As at 2.57 to 2.61 Å, where Ga had 4 As at 2.45 Å.", "At a charge of +1 the defect can capture an electron from the conduction-band bottom, which frees 0.75 eV. The atoms then move, by 1.6 amu^½ Å in mass-weighted distance, and give 0.14 eV to phonons, so the emission peaks at 0.60 eV. Of that relaxation, 0.02 eV is the correction for the cell's size, mostly for the ions' polarisation beyond it. The motion and its forces are only those within the cell. By the forces that set off that motion, the phonons' mean energy is 25 meV, and so the Huang–Rhys factor is 5.8. That makes the band 0.14 eV wide at half its height in the cold, and 0.21 eV at 300 K. The two states' parabolas cross 0.63 eV up, which is the classical barrier to capture without light. Any error in HSE06's gap passes into these energies. Stiff modes rule the phonons' mean energy, so the Huang–Rhys factor is a lower bound. In our tests in GaN, this method's emission peaks were 0.15 to 0.9 eV too low.", "No run was made at a negative charge, since the search stops where PBEsol shows no level of the defect's own for more electrons, so such a state isn't ruled out. That near the valence-band top, and at so high a charge, (+2/+1) may not lie in the gap at all, given the error of the correction for the cell's size.", "The remaining notes are on the crystal's structure and ground state.", "The crystal lies 11 meV per atom above another structure of this formula, a measured one (COD 9008845) in space group F-43m.", "At its size, the gap in r²SCAN is typically 20 to 40% too narrow, by our tests, and can be under half the real one."]}, "run_times": {"this_property": ["Our DFT code, r²SCAN single point (4 atoms, 144 k-points): 5 s on 4 vCPUs (AMD EPYC).", "Our DFT code, HSE06 single point with band energies (4 atoms, 196 k-points, bands at 1 k-point): 20 s on 16 vCPUs (AMD EPYC).", "Our DFT code, r²SCAN single point with band energies (4 atoms, 320 k-points, bands at 4 k-points): 7 s on 4 vCPUs (AMD EPYC).", "Our DFT code, r²SCAN DFPT Γ-point phonons, permittivity and Born charges with their ground state (4 atoms, 320 k-points, 1,152-point k-mesh for the density and further k-points of its own for the field's response): 88 s on 4 vCPUs (AMD EPYC).", "pydefect, finite-size charge corrections, 8 runs: 2 to 3 s each on 4 vCPUs, summing to 19 s.", "Its runs, timed or not, include those on the perfect crystal, and any on an element, but not those behind its hull of competing phases."]}}